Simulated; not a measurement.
{"film": "amorphous In–Ga–Zn oxide (In:Ga:Zn = 3:2:1)", "defect": "an added H₂ molecule", "series": "H₂ molecules in amorphous In–Ga–Zn oxide (In:Ga:Zn = 3:2:1), from site to site", "method": "Plane-wave PAW DFT in our DFT code, at the one k-point (¼, ¼, ¼) and at the film's own fixed lattice. r²SCAN found the structures, with the middle of a smooth cutoff at 330 eV in the searches and then at 540 eV. HSE06, DD-PBE0 and HISS are single points at those structures, at 510 eV. DD-PBE0 has 1/ε∞ = 0.267 of exact exchange, by the film's calculated ε∞, and HISS is a double range-separated hybrid. An even number of electrons was relaxed without spin, and then tested for a lower magnetic state in r²SCAN, but in the hybrids only at saddles with a narrow gap. \"HSE06, relaxed\" is no single point, but has each structure converged again in HSE06. At each charge DFT relaxed starting structures about the site, and for a full shell that stayed there a learned potential proposed more. The lowest form at the site was taken, which needn't be the lowest in the cell. Where hops were searched, it then settled, step by step, into any lower minimum that it reaches with its electrons kept, either over less than 0.2 eV or, if that minimum is no hop away, by a way no higher than its lowest hop. Values are for the settled form unless they say otherwise. Only intact H₂ was searched, and a split pair may lie lower. Its turning is treated as a harmonic vibration, which is crude in a wide void. A formation energy has the Fermi level at the conduction edge, counts O from ½O₂ and H from ½H₂ at rest, and has Kumagai and Oba's correction for a charge's images. A level (q/q′) is the Fermi level at which those charges tie. Levels are counted from the same method's conduction edge in the perfect cell, with its atoms at rest, so a negative one is in the gap and a positive one in the band. That edge is at Γ, from a 2×2×2 mesh. Electrons that spread over more than a quarter of the atoms are the band's, and give no value. Atoms' shares and charges, lengths and harmonic wavenumbers are r²SCAN's. A free energy adds the ideal gas and three modes for each atom that comes or goes, and no other change in the film's vibrations or edges. To see whether the glass itself had relaxed, each full shell's form was undone, with any missing O put back in the best of up to 25 holes. A form one hop away wasn't, and may include such a gain. It's the end of one of the lowest few hops, and others may end lower. In, Ga and Zn count as bonded to O within 2.65, 2.35 and 2.5 Å, and to H within 2.45, 2.2 and 2.25. A bond to O is broken or made if it passes that by 0.15 Å on both sides. Coordinates are in Å from the O, the vacant site, the H or the middle of two H.", "film's_making": "The film is modelled by 8 cubic, periodic and stoichiometric cells of 174 atoms, with no surface and no hydrogen of their own. A learned potential cooled each from a melt, at 10 K/ps from 1,900 to 700 K, at no pressure. r²SCAN relaxed the cells to zero pressure, though a cube keeps a shear stress of about 1 GPa, and aged them: it put a vacancy (neutral, and +2) or a proton at each O, or a hydride beside each metal atom, relaxed, undid that and relaxed again, and kept any form that was over 0.04 eV lower with no O–O or metal–metal bond. A wider search can still find lower ones. A sputtered or ALD film isn't made so, and its structure may differ.", "known_errors": "At 34 sites r²SCAN's search was repeated with twice the effort and another seed. Of their 60 forms, 49 kept their energy within 0.05 eV. Seven came out lower, by up to 0.4 eV (about 30% of r²SCAN's gap), and four higher, by up to 0.75. Forms in five compositions were relaxed again in cells eight times as large, in r²SCAN at the lower cutoff and with no new search. Some bare vacancies then gave their electrons to the band, and fell by 0.4 to 1.5 eV (30% of r²SCAN's gap or more), so the small cell can hold forms that a film wouldn't. They were all three neutral ones whose filled level lay within 0.3 eV of the conduction edge, three of 13 from there to 0.7, and seven of nine at +1 within 0.6, but none of 13 deeper forms. With electrons kept at the defect, 39 levels moved by 0.05 eV (root mean square; 4% of that gap), and 81 formation energies by 0.06, but 20 others, in which more than five atoms move over 0.5 Å, by 0.18 (15%). At the same structures, 16 r²SCAN levels differed in VASP by 0.04 eV, and 40 formation energies by 0.07 (root mean squares; 3 and 5% of the gap). From each method's conduction edge, 29 levels lay on average 0.57 eV higher in r²SCAN than in the RPA with G₀W₀'s edge, and 0.40 higher in HSE06 (19 and 14% of G₀W₀'s gap). DD-PBE0's and HISS's differed from the RPA's by 2 and 5% of it (root mean squares), though their gaps are 17% wider.", "lab_check": "We found no measured energy of H₂ in such a film, so that is unchecked. In crystalline ZnO, r²SCAN's harmonic H–H stretch was 1.4% under the one that measured lines imply.", "cell": {"atoms": "In36 Ga24 Zn12 O102", "side_Å": 13.03, "film's_density_g/cm³": 6.15}, "site": "cell 4, site 107, an O that was chosen beside its cell's widest void", "cell's_gap_eV": {"r²SCAN": 1.33, "HSE06": 2.38, "DD-PBE0": 3.24, "HISS": 3.36, "HSE06, relaxed": 2.49}, "charges": [{"charge": "0", "starting_structures": "33", "hydrogen_is": "H₂", "hydrogen": [{"nearest_O_Å": 2.514, "other_H_Å": 0.751, "Bader_charge_e": -0.03}, {"nearest_O_Å": 2.388, "other_H_Å": 0.751, "Bader_charge_e": 0.02}], "from_the_chosen_site_Å": 2.72, "film's_change": {"furthest_move": "O by 0.05 Å"}, "atoms_within_3.5_Å_xyz": "H 0.00 0.33 -0.19; H 0.00 -0.33 0.19; Ga 1.33 1.87 1.29; In 2.23 -0.58 -1.44; O -0.37 -2.66 0.54; O -2.27 1.11 1.12; O 2.69 0.73 0.17; Ga -2.65 0.73 -0.63; O 0.68 2.75 -0.16; O -1.58 1.79 -1.73; O 0.69 -1.66 -2.34; O -2.65 -1.08 -0.73; In -1.15 -2.47 -1.41; O 1.72 0.47 2.57; O 2.52 -2.05 0.15; Zn -0.05 1.49 -2.96; O 1.81 1.30 -2.51", "H's_wavenumbers_cm⁻¹": [4251, 579, 531, 464, 374, 272], "formation_energy_eV": {"r²SCAN": 0.05, "HSE06": 0.17, "DD-PBE0": 0.15, "HISS": 0.11, "HSE06, relaxed": 0.17}, "to_add_for_a_free_energy_eV": {"for its H, against 0.05 bar of H₂": {"100 °C": 0.6, "250 °C": 0.81, "400 °C": 1.02}}}], "note_on_the_runs": "A run of rough relaxations has up to four, with the time of all and the steps of the longest.", "run_times": ["rough r²SCAN relaxations of a search, in our DFT code, 10 runs (174 to 176 atoms): 57 to 651 s each on 8 vCPUs (AMD EPYC).", "relaxations with a learned potential, and not DFT (176 atoms): 8 s on one shared H100.", "r²SCAN relaxation and single point, in our DFT code (176 atoms): 314 s on 8 vCPUs (Intel Xeon).", "single points in HSE06, DD-PBE0, HISS, with the search for lower states, in our DFT code (176 atoms): 2,200 s on 16 vCPUs (Intel Xeon).", "HSE06 relaxation and single point, in our DFT code (176 atoms): 479 s on 16 vCPUs (AMD EPYC).", "r²SCAN force constants by finite differences, in our DFT code (176 atoms): 294 s on 8 vCPUs (AMD EPYC).", "the molecule H₂ in each method, in our DFT code (2 atoms): 179 s on 8 vCPUs (AMD EPYC).", "rough r²SCAN relaxations of a search, in our DFT code (174 atoms): 7 s on one H200.", "r²SCAN relaxation and single point, in our DFT code (174 atoms): 12 s on one H200.", "single points in HSE06, DD-PBE0, HISS, with the search for lower states, in our DFT code (174 atoms): 38 s on one H200.", "HSE06 relaxation and single point, in our DFT code (174 atoms): 21 s on one H200.", "single points in r²SCAN, HSE06, DD-PBE0, HISS, with the search for lower states, in our DFT code (174 atoms): 120 s on one H200.", "single points in HSE06, with the search for lower states, in our DFT code (174 atoms): 36 s on one H200."]}